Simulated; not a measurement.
{"formula": "Ti5Ga2Sb2", "space_group": "Cmce", "property": "Bader charges", "method": {"name": "r²SCAN, with Bader's analysis of the density", "program": "our DFT code", "known_error": "In our tests on over 100 crystals, our DFT code's and VASP's mean charges of an element differed by 0.01 e in the median, and by about 0.3 e at most, in perchlorates, where our DFT code's match a calculation with all the electrons."}, "notes": ["Sites are numbered by element in the order of the structure's list, and are given only where an element's atoms differ by 0.05 e or more.", "A Bader charge is not an oxidation state: in a salt it's usually smaller, and in an alloy it also counts how the atoms share the space.", "Our own script averages the atoms' charges, and gives any maximum of the density on a bond between two like atoms of a non-metal or metalloid to those atoms.", "Electrons between the atoms, as in an electride, count as an atom's unless the density has a maximum there.", "The values leave out spin–orbit coupling."], "caution": "The crystal's structure or ground state is in some doubt; see the notes after the results.", "values": {"mean_charges_e": {"Ti": 1.19, "Ga": -1.5, "Sb": -1.47}, "charges_of_unlike_sites_e": {"Ti1": 1.1, "Ti2": 1.21}, "mean_basin_volumes_Å3": {"Ti": 12.0, "Ga": 21.5, "Sb": 30.4}}, "structure": {"cell": {"a": 13.484, "b": 7.003, "c": 6.934}, "sites": [["Ti", "4a", 0, 0, 0], ["Ti", "16g", 0.1252, 0.1646, 0.3314], ["Ga", "8f", 0, 0.1324, 0.6302], ["Sb", "8d", 0.2071, 0, 0]], "relaxed_in": "r²SCAN", "starting_structure": "a calculated one from the Alexandria database"}, "ground_state": {"method": "r²SCAN", "program": "our DFT code", "energy_above_hull_meV_per_atom": 31, "magnetic_order": "antiferromagnetic", "kind_of_order_is_decided_in_this_method": false}, "notes_on_the_results": {"notes": ["The remaining notes are on the crystal's structure and ground state.", "The magnetic order is undecided, since the lowest states are too close to rank with confidence. DFT often gives a metal weak moments that the real one lacks, so this one's may not be real."]}, "run_times": {"this_property": ["Our DFT code, r²SCAN single point with Bader charges (18 atoms, 300 k-points, spin-polarised): 3.5 min on 16 vCPUs (Intel Xeon)."]}}